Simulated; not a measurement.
{"material": "amorphous SiO₂/largely crystalline HfO₂ with an oxide layer of 75% Zr and 25% Y", "family": "dipole layers between amorphous silica and largely crystalline hafnia", "design": {"dopant": "Y", "codopant": "Zr", "share": 75}, "added_cations_1e14_per_cm2": {"Y": 1.81, "Zr": 5.44}, "method": "Learned potentials made this structure. NEP89 quenched the two films, and PET-MAD relaxed them, and then, with every mass set to 25 u, melted the middle of the stack at 5000 K, held it at 3200 K for 4.5 ps, cooled it to 1400 K in 9 ps and then to 100 K, and relaxed it. r²SCAN at 500 eV (PAW, Γ point, dipole correction) then relaxed it for up to 12 steps, towards 0.12 eV/Å. Atoms tagged 0 stayed where the potentials put them, and those tagged 2 moved as one body. The undoped stacks' and crystalline oxides' values were calculated beforehand in the DFT code, with the same PAW files. A threshold shift is the vacuum step of a blank, which is the same stack with a layer of HfO₂, less this stack's.", "check_against_measurements": "This method missed its check: for six elements, differences between mean shifts were 0.32 V off, where 0.25 was allowed and predicting no change gives 0.44. That supports a large change's direction, and not its size. The other quantities are unchecked. Measured with Y alone, in other stacks: −0.14 V for 0.1 nm of its oxide, and −0.22 V for 0.7 nm (Zheng et al., IEEE Transactions on Electron Devices, 2022). No measured shift was compared for Zr.", "limits": "There is no silicon channel, gate metal or fixed charge, and the layer was put at the interface by hand. The potentials have no explicit long-range electrostatics. PET-MAD's energies favour large dipoles more than r²SCAN's do, so it probably exaggerates differences between layers. The slab's free faces can set its gap. The melt's height is fixed by an assumed volume for each oxide, which the added thickness mostly repeats.", "note": "This is one small glass. Its step scatters from glass to glass by 0.6 to 1.2 V, depending on the layer, so only the mean of many is a prediction. A state's shares are as the DFT code divides it among the atoms, and another division would give other shares.", "zero_of_the_shifts": "The blank only adds HfO₂ to HfO₂, which should shift nothing, yet its vacuum step lies 0.26 ± 0.05 V from that of the stack with no layer, for an unknown cause. So the zero of these shifts is unsure by about that much, and those from the blank were mostly more negative than the measured ones. This layer's mean shift is negative from the blank and positive from the stack with no layer, so the calculation doesn't show which way it moves a threshold.", "threshold_shift_of_all_cells_V": {"mean": -0.12, "standard_error": 0.061, "cells": 127, "mean_from_the_stack_with_no_layer": 0.141}, "r2SCAN": {"vacuum_step_hafnia_less_silica_eV": -1.714, "slab_gap_eV": 4.125, "highest_filled_state_shares": {"Si": 0.0, "O": 0.95, "Hf": 0.03, "Zr": 0.02, "Y": 0.0}, "lowest_empty_state_shares": {"Si": 0.0, "O": 0.4, "Hf": 0.39, "Zr": 0.21, "Y": 0.0}, "threshold_shift_V": -0.118, "largest_force_left_eV_per_angstrom": 0.113, "dopants": {"Y": {"effective_coordination_number": 4.97, "oxygen_bond_angstrom": 2.23, "share_of_its_oxygens_on_Si": 0.36, "share_of_its_oxygens_on_Hf": 0.73}, "Zr": {"effective_coordination_number": 5.41, "oxygen_bond_angstrom": 2.077, "share_of_its_oxygens_on_Si": 0.22, "share_of_its_oxygens_on_Hf": 0.78}}, "Si_O_Si_bridges": 43, "oxygens_on_one_Si": 10, "O_O_bonds": 0}, "structure_from_the_learned_potentials": {"cell_angstrom": [10.5, 10.5, 29.0], "elements": "Si O O O O Si O Si O O O O O O O O Si O O O O Si Si O Si Si Si Si O O O O O O O O O Si O O O Si Si O O O Si O Si Si Si Si O O Si O O O O O O O Si Si O O Si Si O Si O O Hf O O O Hf O O Hf O Hf Hf Hf O O O Hf Hf Hf O O O O O O O O O O O Hf O Hf Hf O O O Hf Hf O Hf O Hf O O O O O Hf Hf O O O O O Hf O O O O Hf Hf O Hf O O O O O O O Hf Hf O O O O O Zr Zr O O O Zr Zr O O O O O Zr Zr Y O O Y", "tags": "11111001100110100000000001110111011111111100100110011011011010110000000121211111112121121212121212212222112111111121222221222111221221112222122211111111111111111111111", "positions_angstrom": [[0.899, 9.706, 11.306], [5.872, 3.985, 11.386], [1.897, 9.836, 12.555], [0.942, 8.221, 10.693], [4.499, 10.478, 10.5], [8.188, 0.898, 6.682], [1.486, 5.811, 5.034], [5.431, 9.929, 11.793], [7.699, 5.681, 11.703], [5.612, 6.841, 7.03], [10.018, 4.666, 8.293], [8.169, 3.623, 9.904], [6.437, 3.939, 14.052], [2.063, 1.444, 7.653], [8.698, 9.101, 10.201], [3.98, 1.221, 5.705], [5.26, 0.381, 6.276], [0.76, 6.857, 7.349], [5.217, 0.581, 7.876], [10.128, 4.132, 5.786], [8.543, 2.496, 7.009], [6.962, 6.324, 7.828], [1.515, 7.2, 5.943], [6.756, 0.891, 5.87], [4.861, 9.972, 8.984], [1.1, 6.633, 10.998], [9.262, 2.402, 10.112], [7.505, 2.789, 14.62], [9.312, 0.175, 5.708], [3.853, 8.045, 14.103], [5.269, 8.293, 11.881], [1.976, 6.438, 12.326], [3.102, 7.544, 6.156], [9.962, 10.222, 11.975], [3.843, 3.685, 13.291], [7.056, 10.137, 12.049], [6.262, 9.312, 9.466], [9.859, 3.034, 12.953], [1.406, 0.097, 10.015], [10.293, 1.797, 8.972], [6.572, 5.561, 9.238], [5.286, 4.308, 12.892], [1.259, 4.335, 5.747], [4.125, 8.691, 8.291], [1.552, 5.832, 9.629], [7.865, 5.227, 6.963], [2.407, 1.551, 6.023], [6.251, 7.79, 14.435], [5.177, 7.478, 13.253], [0.943, 5.465, 8.17], [9.067, 4.085, 7.042], [7.742, 9.136, 8.922], [6.567, 1.668, 15.311], [0.387, 9.993, 7.572], [8.483, 10.292, 11.288], [8.531, 3.374, 15.76], [1.448, 0.438, 5.327], [8.285, 1.196, 10.533], [10.101, 6.102, 11.262], [7.754, 7.709, 8.261], [10.164, 2.837, 11.383], [8.077, 10.421, 8.028], [7.098, 4.705, 10.534], [9.099, 5.952, 12.506], [0.643, 8.482, 5.39], [5.111, 9.277, 5.951], [0.287, 9.986, 5.949], [4.492, 8.036, 6.834], [2.027, 2.975, 5.289], [0.948, 0.635, 8.574], [1.867, 4.512, 7.25], [9.524, 4.588, 13.324], [8.476, 9.7, 22.428], [3.624, 4.609, 18.26], [4.596, 9.693, 23.914], [8.754, 2.727, 20.352], [10.233, 0.813, 19.808], [3.68, 6.283, 15.923], [6.272, 4.205, 18.14], [4.955, 8.038, 16.16], [8.742, 6.0, 20.22], [4.828, 8.015, 19.866], [0.642, 0.939, 23.525], [0.785, 9.493, 17.202], [7.361, 0.951, 22.145], [3.498, 6.217, 20.312], [9.086, 6.11, 16.624], [5.893, 0.946, 23.539], [7.667, 5.956, 18.316], [3.233, 6.184, 22.434], [3.63, 9.729, 20.313], [1.787, 9.686, 23.952], [6.065, 9.581, 19.577], [4.596, 6.188, 23.916], [0.801, 6.258, 20.155], [1.788, 6.184, 23.953], [8.748, 9.735, 20.284], [7.041, 6.2, 23.966], [1.791, 2.685, 23.952], [0.978, 4.665, 18.211], [4.646, 4.444, 21.951], [0.644, 7.937, 23.53], [4.642, 0.941, 21.953], [0.643, 4.437, 23.528], [2.074, 2.61, 18.296], [1.041, 0.866, 18.064], [4.599, 2.696, 23.908], [1.636, 8.993, 15.45], [4.873, 1.279, 16.289], [9.995, 7.882, 19.83], [3.729, 1.402, 18.056], [4.773, 0.906, 19.758], [3.032, 1.336, 15.022], [10.199, 4.442, 19.9], [9.889, 0.951, 21.941], [6.03, 2.627, 20.116], [9.893, 7.945, 21.946], [4.646, 7.936, 21.956], [9.846, 9.7, 23.899], [5.892, 4.446, 23.541], [8.479, 6.2, 22.434], [6.348, 6.428, 16.741], [7.364, 7.948, 22.148], [7.042, 2.698, 23.961], [7.038, 9.698, 23.958], [0.624, 9.504, 19.538], [4.905, 4.393, 19.883], [6.231, 1.072, 18.025], [2.115, 0.936, 22.137], [9.847, 6.194, 23.907], [0.765, 2.647, 19.878], [8.477, 2.701, 22.43], [3.232, 9.687, 22.435], [0.864, 7.602, 17.947], [7.665, 9.797, 18.279], [9.41, 9.408, 16.723], [9.89, 4.448, 21.945], [2.119, 7.935, 22.144], [7.363, 4.453, 22.15], [2.115, 4.436, 22.139], [3.491, 2.743, 20.234], [9.849, 2.696, 23.901], [5.894, 7.944, 23.543], [3.231, 2.688, 22.43], [8.814, 1.024, 18.37], [4.258, 3.225, 15.96], [4.29, 9.894, 15.968], [8.487, 2.248, 13.418], [1.184, 5.068, 15.138], [10.184, 4.419, 16.343], [2.23, 6.292, 18.658], [3.91, 7.735, 18.093], [4.706, 0.064, 13.08], [6.666, 9.012, 16.759], [7.532, 2.604, 18.729], [2.353, 3.219, 14.638], [9.149, 7.12, 13.619], [8.898, 4.205, 18.302], [8.35, 7.86, 18.574], [0.702, 2.616, 13.73], [1.327, 2.942, 16.471], [3.064, 10.082, 14.111], [4.894, 4.916, 16.646], [8.246, 7.805, 15.49], [5.056, 5.912, 13.02], [6.009, 6.262, 19.642], [1.904, 6.94, 14.37]]}, "structure_after_r2SCAN": {"cell_angstrom": [10.5, 10.5, 29.0], "elements": "Si O O O O Si O Si O O O O O O O O Si O O O O Si Si O Si Si Si Si O O O O O O O O O Si O O O Si Si O O O Si O Si Si Si Si O O Si O O O O O O O Si Si O O Si Si O Si O O Hf O O O Hf O O Hf O Hf Hf Hf O O O Hf Hf Hf O O O O O O O O O O O Hf O Hf Hf O O O Hf Hf O Hf O Hf O O O O O Hf Hf O O O O O Hf O O O O Hf Hf O Hf O O O O O O O Hf Hf O O O O O Zr Zr O O O Zr Zr O O O O O Zr Zr Y O O Y", "tags": "11111001100110100000000001110111011111111100100110011011011010110000000121211111112121121212121212212222112111111121222221222111221221112222122211111111111111111111111", "positions_angstrom": [[0.922, 9.639, 11.262], [5.958, 3.81, 11.283], [1.975, 9.736, 12.46], [0.916, 8.157, 10.646], [4.502, 10.433, 10.507], [8.188, 0.898, 6.682], [1.486, 5.811, 5.034], [5.516, 9.816, 11.711], [7.791, 5.51, 11.646], [5.612, 6.841, 7.03], [10.018, 4.666, 8.293], [8.169, 3.543, 9.756], [6.48, 3.806, 13.987], [2.063, 1.444, 7.653], [8.741, 9.083, 10.168], [3.98, 1.221, 5.705], [5.26, 0.381, 6.276], [0.76, 6.857, 7.349], [5.217, 0.581, 7.876], [10.128, 4.132, 5.786], [8.543, 2.496, 7.009], [6.962, 6.324, 7.828], [1.515, 7.2, 5.943], [6.756, 0.891, 5.87], [4.861, 9.972, 8.984], [1.162, 6.577, 10.926], [9.279, 2.367, 10.031], [7.572, 2.61, 14.465], [9.312, 0.175, 5.708], [4.026, 7.842, 13.964], [5.394, 8.167, 11.733], [2.086, 6.373, 12.21], [3.102, 7.544, 6.156], [10.013, 10.164, 11.971], [3.932, 3.49, 13.149], [7.119, 10.081, 12.016], [6.281, 9.334, 9.475], [9.934, 2.923, 12.835], [1.397, 0.077, 10.004], [10.292, 1.78, 8.897], [6.586, 5.542, 9.229], [5.357, 4.144, 12.766], [1.259, 4.335, 5.747], [4.125, 8.691, 8.291], [1.653, 5.814, 9.571], [7.865, 5.227, 6.963], [2.407, 1.551, 6.023], [6.436, 7.554, 14.23], [5.328, 7.302, 13.076], [0.943, 5.465, 8.17], [9.067, 4.085, 7.042], [7.758, 9.135, 8.913], [6.668, 1.42, 15.047], [0.387, 9.993, 7.572], [8.544, 10.254, 11.273], [8.562, 3.15, 15.649], [1.448, 0.438, 5.327], [8.35, 1.159, 10.525], [10.204, 5.928, 11.166], [7.754, 7.709, 8.261], [10.21, 2.858, 11.256], [8.077, 10.421, 8.028], [7.136, 4.607, 10.448], [9.206, 5.802, 12.407], [0.643, 8.482, 5.39], [5.111, 9.277, 5.951], [0.287, 9.986, 5.949], [4.492, 8.036, 6.834], [2.027, 2.975, 5.289], [0.948, 0.635, 8.574], [1.867, 4.512, 7.25], [9.629, 4.467, 13.298], [8.782, 9.444, 22.182], [3.896, 4.38, 18.008], [4.901, 9.437, 23.668], [9.031, 2.47, 20.098], [10.478, 0.593, 19.563], [3.922, 6.011, 15.722], [6.51, 3.972, 17.896], [5.163, 7.806, 15.97], [9.022, 5.754, 19.976], [5.108, 7.763, 19.631], [0.948, 0.683, 23.279], [1.017, 9.26, 17.024], [7.667, 0.695, 21.899], [3.774, 5.955, 20.075], [9.332, 5.873, 16.394], [6.199, 0.69, 23.292], [7.909, 5.711, 18.085], [3.539, 5.928, 22.188], [3.906, 9.477, 20.074], [2.092, 9.43, 23.706], [6.327, 9.335, 19.347], [4.902, 5.932, 23.67], [1.076, 6.02, 19.933], [2.094, 5.928, 23.706], [9.025, 9.488, 20.038], [7.347, 5.944, 23.72], [2.097, 2.429, 23.706], [1.246, 4.433, 17.986], [4.952, 4.188, 21.704], [0.95, 7.681, 23.283], [4.948, 0.685, 21.707], [0.949, 4.18, 23.282], [2.31, 2.38, 18.067], [1.296, 0.628, 17.859], [4.905, 2.44, 23.661], [1.797, 8.698, 15.27], [5.026, 1.014, 16.091], [10.253, 7.631, 19.572], [3.958, 1.16, 17.872], [5.048, 0.65, 19.518], [3.102, 1.069, 14.93], [10.477, 4.206, 19.657], [10.194, 0.695, 21.695], [6.308, 2.375, 19.866], [10.199, 7.689, 21.699], [4.952, 7.68, 21.71], [10.152, 9.444, 23.653], [6.198, 4.19, 23.294], [8.785, 5.944, 22.188], [6.6, 6.204, 16.524], [7.67, 7.692, 21.902], [7.348, 2.441, 23.714], [7.344, 9.442, 23.711], [0.878, 9.261, 19.297], [5.16, 4.139, 19.626], [6.462, 0.826, 17.769], [2.421, 0.68, 21.891], [10.153, 5.938, 23.661], [1.042, 2.415, 19.652], [8.783, 2.445, 22.183], [3.538, 9.431, 22.189], [1.097, 7.349, 17.732], [7.916, 9.568, 18.03], [9.638, 9.182, 16.58], [10.196, 4.192, 21.698], [2.425, 7.679, 21.898], [7.669, 4.197, 21.904], [2.421, 4.18, 21.893], [3.767, 2.511, 20.009], [10.155, 2.44, 23.655], [6.2, 7.688, 23.297], [3.537, 2.432, 22.184], [9.058, 0.796, 18.128], [4.362, 2.951, 15.802], [4.419, 9.634, 15.857], [8.545, 2.145, 13.237], [1.397, 4.79, 14.965], [10.33, 4.146, 16.111], [2.495, 6.042, 18.429], [4.165, 7.476, 17.879], [4.809, -0.121, 13.043], [6.87, 8.801, 16.532], [7.782, 2.365, 18.465], [2.464, 2.946, 14.48], [9.288, 7.006, 13.456], [9.162, 3.966, 18.068], [8.564, 7.609, 18.343], [0.749, 2.422, 13.6], [1.415, 2.674, 16.292], [3.159, 9.835, 14.0], [5.173, 4.637, 16.349], [8.432, 7.592, 15.332], [5.121, 5.745, 12.823], [6.276, 6.018, 19.414], [2.114, 6.673, 14.268]]}, "run_times": ["melt and quench of 2 cells with the learned potential PET-MAD, 64 runs (167 atoms): 2,131 to 6,857 s each on 4 vCPUs (AMD EPYC, Intel Xeon).", "r²SCAN relaxation, 127 runs (167 atoms): 118 to 1,053 s each on 16 vCPUs (AMD EPYC, Intel Xeon).", "HSE06 single point, 4 runs (167 atoms): 379 to 1,100 s each on 16 vCPUs (AMD EPYC)."]}